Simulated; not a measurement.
{"formula": "NaHg5", "space_group": "Cmmm", "property": "orbital make-up of the electronic states", "method": {"name": "r²SCAN, with Löwdin's projections of the states", "program": "our DFT code", "known_error": "In our tests on 61 crystals, our DFT code and VASP agreed within 0.05 eV on a centre and 1 point on a share nine times in ten, but another choice of orbitals often changes a share by 10 to 60% of itself, and typically moves a centre by 0.1 eV, or by 0.3 for an early metal's d and 0.7 for a metal's p."}, "notes": ["Our DFT code projects the states on free atoms' orbitals, made orthogonal by Löwdin's method, and our own script averages over energy, so counts and shares are approximate.", "A shell's centre is the mean energy of the middle 80% of its filled states, over all its element's atoms, and its marks are the means around their 10% and 90% points. Its count includes its share of the bonds, so a formally empty shell has one too.", "Energies are from the Fermi level, and states are counted down to −17 eV. A shell may have gaps between its marks, so its centre is a mean and needn't be a level. Weight in a distant band can pull a mark far out, and the centre too.", "Densities of states are of both spins, and are converged to about 5%, except beside narrow peaks and in dips. Those at the Fermi level are averaged over about 0.1 eV, so beside a steep edge they take in its tail.", "These states are calculated without spin–orbit coupling, which would split Hg 5d."], "caution": "Some of these results are doubtful; see the notes after them.", "values": {"filled_shells": {"Hg 5d": {"electrons_per_atom": 10.0, "centre_eV": -7.26, "lower_mark_eV": -8.0, "upper_mark_eV": -6.5}}, "states_at_the_fermi_level_per_eV_per_atom": 0.34, "mean_states_per_eV_per_atom_in_ranges_from_the_fermi_level": {"−1.5 to 0 eV": 0.25, "−0.3 to 0 eV": 0.34, "0 to 0.3 eV": 0.31, "0 to 1.5 eV": 0.32}, "shares_at_the_fermi_level_percent": {"Hg 5d": 2, "the rest": 98}, "states_at_the_fermi_level_per_eV_per_atom_of_its_element": {"Hg 5d": 0.006}}, "structure": {"cell": {"a": 5.313, "b": 8.918, "c": 6.347}, "sites": [["Na", "2a", 0, 0, 0], ["Hg", "2d", 0, 0, 0.5], ["Hg", "8n", 0, 0.3314, 0.2483]], "relaxed_in": "r²SCAN", "starting_structure": "a calculated one from the Alexandria database"}, "ground_state": {"method": "r²SCAN", "program": "our DFT code", "energy_above_hull_meV_per_atom": 0, "magnetic_order": "none"}, "notes_on_the_results": {"notes": ["Within 1.5 eV of the Fermi level the density of states, per eV and atom and averaged over about 0.1 eV, is highest (0.36) at +1.05 eV. Within 1.5 eV of the Fermi level it is lowest (0.20) at −1.00 eV.", "The rest of the states lies in shells that aren't named, such as most elements' outer s, or in no orbital, as between the atoms. At the Fermi level it is so large that the named shells are a poor description. Most metals' empty p shells aren't projected on, so their neighbours' counts and shares take in part of that weight.", "The remaining notes are on the crystal's structure and ground state.", "The crystal's relaxation began in space group C2/m with 6 atoms in the primitive cell, and ended within 0.03 Å of the higher symmetry of space group Cmmm."]}, "run_times": {"this_property": ["Our DFT code, r²SCAN single point with density of states (6 atoms, 384 k-points, 2,475-point k-mesh for the density of states): 29 s on 16 vCPUs (Intel Xeon)."]}}